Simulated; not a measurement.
{"formula": "NiPd5P", "space_group": "P4/mmm", "property": "Bader charges", "method": {"name": "r²SCAN, with Bader's analysis of the density", "program": "our DFT code", "known_error": "In our tests on over 100 crystals, our DFT code's and VASP's mean charges of an element differed by 0.01 e in the median, and by about 0.3 e at most, in perchlorates, where our DFT code's match a calculation with all the electrons."}, "notes": ["Sites are numbered by element in the order of the structure's list, and are given only where an element's atoms differ by 0.05 e or more.", "A Bader charge is not an oxidation state: in a salt it's usually smaller, and in an alloy it also counts how the atoms share the space.", "Our own script averages the atoms' charges, and gives any maximum of the density on a bond between two like atoms of a non-metal or metalloid to those atoms.", "The remaining notes are on the crystal's structure and ground state.", "r²SCAN can give a metal moments that are too large, or that the real one lacks, and can choose the wrong order."], "caution": "Some of these results are doubtful; see the notes after them.", "structure": {"cell": {"a": 3.889, "c": 6.742}, "sites": [["Ni", "1a", 0, 0, 0], ["Pd", "1c", 0.5, 0.5, 0], ["Pd", "4i", 0, 0.5, 0.2902], ["P", "1d", 0.5, 0.5, 0.5]], "relaxed_in": "r²SCAN", "starting_structure": "a calculated one from the Open Quantum Materials Database"}, "values": {"mean_charges_e": null}, "ground_state": {"method": "r²SCAN", "program": "our DFT code", "energy_above_hull_meV_per_atom": 44, "magnetic_order": "antiferromagnetic"}, "notes_on_the_results": {"notes": ["A run for this analysis departs from the ground state's: a moment differs by 0.20 μB. So one of the two isn't converged, or they are in different states. For that reason its figures, which follow, don't count as the crystal's values.", "Bader charges, in e, as each element's mean: Ni +0.39, Pd −0.10 and P +0.12.", "Where an element's atoms differ, their charges by site are: Pd1 −0.22 and Pd2 −0.07.", "The atoms' regions have mean volumes, in Å³, of: Ni 11.7, Pd 15.6 and P 12.0.", "The remaining notes are on the crystal's structure and ground state.", "In its magnetic order, a distortion strains the crystal by up to 0.8% and shifts atoms by up to 0.01 Å, which is averaged out in the structure that is given."]}, "run_times": {"this_property": ["Our DFT code, r²SCAN single point with Bader charges (14 atoms, 480 k-points, spin-polarised): 49 s on 16 vCPUs (AMD EPYC)."]}}